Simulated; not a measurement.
{"formula": "Gd2Cu(SO4)2(TeO3)2", "space_group": "P-1", "property": "surface energy and band edges", "of": {"face": "(0 0 1)", "termination": "half a plane of Cu, with O at 0.44 Å beneath it as cut"}, "method": {"name": "r²SCAN on a slab, with HSE06 for the band edges that are marked so", "program": "dft"}, "notes": ["The cut leaves half of one plane on each side, and a face that ends in a whole plane can have very different values.", "The cut breaks 7.3 Cu–O (1.94 to 2.33 Å) bonds per nm², for the two new faces together.", "The slab is bare and stoichiometric. A learned potential (PET-OMat, with Tb for Gd) chose its cut and starting positions, from which r²SCAN relaxed it, with its middle held.", "The values leave out spin–orbit coupling.", "The remaining notes are on the crystal's structure and ground state.", "r²SCAN can choose the wrong magnetic order, or give one to a crystal that really has none."], "caution": "Some of these results are doubtful; see the notes after them.", "values": {"surface_energy_J_per_m2": null, "ionisation_energy_eV": null, "electron_affinity_eV": null}, "structure": {"cell": {"a": 5.19, "b": 7.913, "c": 8.203, "alpha": 62.19, "beta": 74.17, "gamma": 85.37}, "sites": [["Gd", "2i", 0.0676, 0.25, 0.5203], ["Cu", "1a", 0, 0, 0], ["Te", "2i", 0.4923, 0.7298, 0.1504], ["S", "2i", 0.256, 0.7452, 0.753], ["O", "2i", 0.1387, 0.7444, 0.9365], ["O", "2i", 0.1493, 0.5835, 0.7422], ["O", "2i", 0.1791, 0.9191, 0.595], ["O", "2i", 0.2539, 0.9281, 0.1534], ["O", "2i", 0.2584, 0.5613, 0.3861], ["O", "2i", 0.2703, 0.1858, 0.7606], ["O", "2i", 0.4499, 0.2605, 0.2822]], "relaxed_in": "r²SCAN", "starting_structure": "a measured one from the Crystallography Open Database", "slab": {"atoms": 126, "thickness_A": 21.0, "surface_cell": {"a": 9.11, "b": 9.81, "gamma": 113.5}}}, "ground_state": {"method": "r²SCAN", "program": "dft", "energy_above_hull_meV_per_atom": 0, "magnetic_order": "antiferromagnetic"}, "notes_on_the_results": {"notes": ["The slab, or the cell that it's set against, may not have kept the crystal's state of spins and orbitals, since the slab has under a quarter of that cell's gap. So its figures are unreliable, and none is given as a value.", "The remaining notes are on the crystal's structure and ground state.", "Without a U, the gap in r²SCAN of a compound with moments on an open d shell can be several times too narrow."], "on_the_method": {"known_error": "None applies, since it gives no value."}}, "run_times": {"this_property": ["The learned potential PET-OMat, first guess at the structure, which DFT may not use (42 atoms): 14 s on 4 vCPUs (Intel Xeon).", "The learned potential PET-OMat, screening and relaxations of candidate slabs, 4 runs: from 2.6 min (at most 96 atoms, 1 face) to 15 min (at most 200 atoms, 9 faces) on 16 vCPUs (AMD EPYC), summing to 31 min.", "r²SCAN relaxation in a fixed cell, 8 runs (spin-polarised, cell with vacuum): from 2.3 min (84 atoms, 4 k-points, 7 steps) to 21 min (126 atoms, 9 k-points, 8 steps) on 16 vCPUs (Intel Xeon), summing to 51 min.", "r²SCAN single point, 16 runs (spin-polarised): from 25 s (42 atoms, 36 k-points) to 11 min (126 atoms, 12 k-points, cell with vacuum) on 16 vCPUs, summing to 45 min.", "r²SCAN single point with band energies, 5 runs (spin-polarised): from 26 s (42 atoms, 18 k-points, bands at 1 k-point) to 19 min (126 atoms, 12 k-points, bands at 14 k-points, cell with vacuum) on 16 vCPUs (Intel Xeon), summing to 46 min.", "HSE06 single point with band energies (42 atoms, 18 k-points, bands at 6 k-points, spin-polarised): 1.7 min on 32 vCPUs (Intel Xeon).", "HSE06 single point, 4 runs (84 atoms, 4 k-points, spin-polarised, cell with vacuum): 7.1 to 11 min each on 16 vCPUs (Intel Xeon), summing to 36 min.", "Together these used 56 vCPU-hours.", "These runs were for 4 cuts of its faces together."]}}